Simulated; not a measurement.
{"formula": "Rb3Ag2CaBr9", "space_group": "P-3m1", "property": "orbital make-up of the electronic states", "method": {"name": "r²SCAN+rVV10, with Löwdin's projections of the states", "program": "our DFT code", "known_error": "In our tests on 61 crystals, our DFT code and VASP agreed within 0.05 eV on a centre and 1 point on a share nine times in ten, but another choice of orbitals often changes a share by 10 to 60% of itself, and typically moves a centre by 0.1 eV, or by 0.3 for an early metal's d and 0.7 for a metal's p."}, "notes": ["Our DFT code projects the states on free atoms' orbitals, made orthogonal by Löwdin's method, and our own script averages over energy, so counts and shares are approximate.", "A shell's centre is the mean energy of the middle 80% of its filled states, over all its element's atoms, and its marks are the means around their 10% and 90% points. Its count includes its share of the bonds, so a formally empty shell has one too.", "Energies are from the Fermi level, and states are counted down to −12 eV, or −17 for Rb 4p and Br 4p. A shell may have gaps between its marks, so its centre is a mean and needn't be a level. Weight in a distant band can pull a mark far out, and the centre too.", "Densities of states are of both spins, and are converged to about 5%, except beside narrow peaks and in dips. Those at the Fermi level are averaged over about 0.1 eV, so beside a steep edge they take in its tail.", "The empty d shell of Rb isn't projected on, though those of Ca, Sr and Ba are. So the other atoms' figures take in part of that weight, and can read up to about a fifth higher than they would beside one of those three.", "The rest of the states lies in shells that aren't named, such as most elements' outer s, or in no orbital, as between the atoms. Most metals' empty p shells aren't projected on, so their neighbours' counts and shares take in part of that weight.", "The empty d shell of Ca is projected on for the shares, and not for the counts.", "The d shell of Ca is wide enough to take in part of the neighbours' states, so its weight at the Fermi level can be too high.", "These states are calculated without spin–orbit coupling, which would split Br 4p and Rb 4p."], "caution": "The crystal's structure or ground state is in some doubt; see the notes after the results.", "values": {"filled_shells": {"Rb 4p": {"electrons_per_atom": 6.0, "centre_eV": -10.04, "lower_mark_eV": -10.1, "upper_mark_eV": -10.0}, "Ag 4d": {"electrons_per_atom": 9.6, "centre_eV": -3.77, "lower_mark_eV": -4.8, "upper_mark_eV": -1.6}, "Br 4p": {"electrons_per_atom": 5.6, "centre_eV": -1.95, "lower_mark_eV": -4.0, "upper_mark_eV": -0.9}}, "states_at_the_fermi_level_per_eV_per_atom": 0.26, "mean_states_per_eV_per_atom_in_ranges_from_the_fermi_level": {"−1.5 to 0 eV": 0.98, "−0.3 to 0 eV": 0.14, "0 to 0.3 eV": 0.44, "0 to 1.5 eV": 0.089}, "shares_at_the_fermi_level_percent": {"Br 4p": 67, "Ag 4d": 28, "Ca 3d": 2, "the rest": 3}, "states_at_the_fermi_level_per_eV_per_atom_of_its_element": {"Ag 4d": 0.56, "Ca 3d": 0.077, "Br 4p": 0.29}}, "structure": {"cell": {"a": 7.664, "c": 9.461}, "sites": [["Rb", "1a", 0, 0, 0], ["Rb", "2d", "1/3", "2/3", 0.3354], ["Ag", "2d", "1/3", "2/3", 0.8436], ["Ca", "1b", 0, 0, 0.5], ["Br", "3e", 0.5, 0, 0], ["Br", "6i", 0.1699, 0.8301, 0.6753]], "relaxed_in": "r²SCAN+rVV10", "starting_structure": "a calculated one from the Alexandria database"}, "ground_state": {"method": "r²SCAN+rVV10", "program": "our DFT code", "energy_above_hull_meV_per_atom": 55, "magnetic_order": "none"}, "notes_on_the_results": {"notes": ["Within 1.5 eV of the Fermi level the density of states, per eV and atom and averaged over about 0.1 eV, is highest (2.30) at −1.40 eV. It stays above half of that from −2.33 to −0.78 eV, which reaches beyond those 1.5 eV. Within 1.5 eV of the Fermi level it is lowest (0.000) at the upper end of that range.", "The remaining notes are on the crystal's structure and ground state.", "The ground state's Fermi level lies about 0.2 eV below a gap of about 3.3 eV, with 2 holes between them for every 15 atoms.", "By the formula's charges, there are holes on its Ag or its anions, which r²SCAN+rVV10 may spread too far. So the real crystal may have moments or a gap, as most other salts with such holes do in our calculations."]}, "run_times": {"this_property": ["Our DFT code, r²SCAN+rVV10 single point with density of states, 2 runs (15 atoms, 144 k-points, 700-point k-mesh for the density of states): 40 to 49 s each on 16 vCPUs (Intel Xeon).", "Of these, the runs added for the analysis of the shells (methods run: r²SCAN+rVV10) used 11 vCPU-minutes.", "Of these, the runs added for the analysis of the Fermi level (methods run: r²SCAN+rVV10) used 13 vCPU-minutes.", "A calculation may also rest on runs that weren't added for it."]}}